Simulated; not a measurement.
{"formula": "Ge2Sb2Te5", "space_group": "P-3m1", "property": "core-level binding energy in X-ray photoemission", "of": {"line": "Sb 3d5/2"}, "method": {"name": "HSE06 without the valence electrons' spin–orbit coupling, with a core electron taken out of one atom in a supercell of 81 atoms, and the valence electrons relaxed (ΔSCF)", "program": "dft", "known_error": "In our tests without moments, this calculation in HSE06 put 15 measured lines of elements past Ti too low by 0.4 to 2.8 eV, so only differences between one element's crystals should be set against measurements."}, "notes": ["The hole leaves the supercell charged. The DFT code adds 0.03 eV for its periodic images, with the electrons' permittivity of 34.0 to 55.4 that it gives in r²SCAN.", "Counted from the valence band's top, an energy tells as much of that top as of the atom's charge, and a spectrum that is counted from the Fermi level would lie higher.", "If the valence band's top is mainly of the p states of Te, spin–orbit coupling would raise it, and the energy with it, by tenths of an eV.", "The energies are the calculation's own, with no measured line to set their scale. In the supercell, the DFT code's search for a lower state of the electrons was off. Satellites, vibrations and surfaces are left out.", "The remaining notes are on the crystal's structure and ground state.", "A crystal with this formula and space group has been made, but this one began from another, predicted structure, and needn't have the same arrangement of atoms.", "Without spin–orbit coupling, a narrow gap in r²SCAN+rVV10 of a compound of Sb, Te, Hg or Tl can be too wide as well as too narrow.", "With spin–orbit coupling a gap in r²SCAN+rVV10 is usually too narrow, so it needn't be nearer the real one than the gap without."], "values": {"binding_energy_from_the_valence_band_top_eV": 526.18, "counted_from": "the valence band's top"}, "structure": {"cell": {"a": 4.246, "c": 17.214}, "sites": [["Ge", "2d", "1/3", "2/3", 0.0993], ["Sb", "2c", 0, 0, 0.3134], ["Te", "1a", 0, 0, 0], ["Te", "2d", "1/3", "2/3", 0.4126], ["Te", "2d", "1/3", "2/3", 0.8038]], "relaxed_in": "r²SCAN+rVV10", "starting_structure": "a calculated one from the Materials Project"}, "ground_state": {"method": "r²SCAN+rVV10", "program": "dft", "energy_above_hull_meV_per_atom": 17, "magnetic_order": "none"}, "notes_on_the_results": {"notes": ["The same calculation in plain r²SCAN gives 528.73 eV. Part of that difference is the core's own, and alike in all of the element's crystals."]}, "run_times": {"this_property": ["HSE06 single point (9 atoms, 98 k-points): 32 s on 16 vCPUs (AMD EPYC).", "r²SCAN DFPT permittivity and Born charges with their ground state (9 atoms, 144 k-points, 2,304-point k-mesh for the density and further k-points of its own for the field's response): 6.0 min on 16 vCPUs (AMD EPYC).", "pydefect, image-charge correction: 2 s on 4 vCPUs (Intel Xeon).", "HSE06 ΔSCF core-level binding energy from a ground state and a spin-polarised core-hole run (81 atoms, 9 k-points): 2.7 h on 32 vCPUs (Intel Xeon).", "r²SCAN+rVV10 single point (9 atoms, 81 k-points): 16 s on 4 vCPUs (AMD EPYC).", "r²SCAN single point (9 atoms, 81 k-points): 20 s on 4 vCPUs (AMD EPYC).", "r²SCAN ΔSCF core-level binding energy from a ground state and a spin-polarised core-hole run (81 atoms, 9 k-points): 7.4 min on 16 vCPUs (AMD EPYC).", "Together these used 89 vCPU-hours."]}}